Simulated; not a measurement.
{"formula": "Tl2SbBr5", "space_group": "C2", "property": "refractive index and optical absorption", "method": {"name": "r²SCAN+rVV10 by independent particles, moved to HSE06's gap, without excitons, local fields, phonons or spin–orbit coupling", "program": "dft", "known_error": "In our tests on 54 crystals with direct gaps over 1.2 eV, it missed the refractive index measured below the gap by 3% on average, while Abbe numbers were about a quarter too high, and absorption near the edge was often only half the measured."}, "notes": ["If p, d or f levels of Tl and Sb form a band edge, spin–orbit coupling mixes them, which can shrink the spread between polarisations.", "The onsets share the error of HSE06's gap. In our tests on 150 semiconductors to which it gave 1 to 4 eV, HSE06 missed the measured gap by 0.3 eV on average, and was up to about 1 eV too narrow in ionic ones.", "In our tests on five halides of Tl or Pb, HSE06's gap with the coupling was 0.4 to 1.0 eV narrower than the measured one.", "Coordinates of k are in the reciprocal axes of the conventional cell.", "The remaining notes are on the crystal's structure and ground state.", "Without spin–orbit coupling, the gap in r²SCAN+rVV10 of a halide of Tl or Pb is typically about 10% too narrow."], "caution": "Some of these results are doubtful; see the notes after them.", "structure": {"cell": {"a": 12.837, "b": 5.915, "c": 9.312, "beta": 117.64}, "sites": [["Tl", "4c", 0.2157, 0, 0.7204], ["Sb", "2a", 0, -0.0041, 0], ["Br", "2a", 0, 0.4385, 0], ["Br", "4c", 0.0455, 0.9948, 0.3221], ["Br", "4c", 0.2433, 0.0004, 0.1153]], "relaxed_in": "r²SCAN+rVV10", "starting_structure": "a calculated one from the Alexandria database"}, "values": {"refractive_index_at_long_wavelengths": 2.19, "electronic_permittivity": 4.82, "refractive_index_at_589_nm": 2.71, "refractive_index_at_589_nm_by_polarisation": {"at 8° from a": 2.28, "nearly perpendicular to the ab plane": 2.43, "along b": 3.41}, "birefringence_at_long_wavelengths": 0.104, "birefringence_at_589_nm": 1.126, "abbe_number": null, "onset_of_direct_absorption_at_1_per_μm_eV": 2.06, "onset_above_band_gap_eV": 0.06, "onset_of_direct_absorption_at_10_per_μm_eV": 2.16, "direct_absorption_at_589_nm_per_μm": 6.6, "efficiency_of_an_ideal_solar_cell_0.5_μm_thick_by_direct_absorption_percent": 20.4}, "ground_state": {"method": "r²SCAN+rVV10", "program": "dft", "energy_above_hull_meV_per_atom": 78, "magnetic_order": "none"}, "notes_on_the_results": {"notes": ["Every transition is moved up by 0.39 eV, which makes the least direct gap 2.06 eV, as in HSE06. The band gap in HSE06 is 2.00 eV, and without phonons nothing is absorbed between the two.", "The transition across r²SCAN+rVV10's least direct gap, at the zone-boundary point k = (0.5, 0.5, −0.5), is allowed: its Kane energy 2|p|²/m is 1.02 eV, as a mean over polarisations.", "Some polarisation reaches 1 per μm at 2.06 eV, and at 3.12 eV all of them do, a spread of 1.06 eV. The first polarisation lies along b and the last at 27° from c, 90° apart.", "Up to 9 eV, the mean ε₂, smoothed by 0.1 eV, has peaks of 2.1 at 2.2 eV, 4.7 at 4.3 eV and 6.6 at 5.7 eV.", "Light of 589 nm lies above the direct gap, so the index there is the real part of a complex one, which we haven't tested and which can change fast with the wavelength. The mean index doesn't rise from 656 nm to 486, where it is 2.44 and 2.29, so it has no Abbe number.", "The mean indices, the absorption, its onsets and the efficiency are from n and k averaged over the three principal polarisations, whose permittivities are the eigenvalues of the complex tensor. The electronic permittivity is the mean of those eigenvalues in the static limit, and so needn't be the mean index squared. At 589 nm the three polarisations have indices of 2.28, 2.43 and 3.41, and coefficients 4πk/λ of 0.06, 0.29 and 20 per μm. The onsets that are given for single polarisations are for linear ones, which needn't be these. Where the polarisations differ much, a real film or powder can be far from their mean, depending on its grains' size and orientation.", "Sunlight (AM1.5G) offers 14.6 mA/cm² above the band gap of 2.00 eV, of which a film 500 nm thick on a mirror, with no reflection at its front, absorbs 13.1 by direct transitions. With only the radiative loss of a perfect absorber with that gap, a film's efficiency would be 20.4%.", "Spin–orbit coupling, which is left out, narrows the least direct gap by 0.07 eV, and may move the onsets by as much.", "The remaining notes are on the crystal's structure and ground state.", "The crystal lies 78 meV per atom above another structure of this formula, one built by analogy with a form of Tl₂PuBr₅, in space group Pnma."]}, "run_times": {"this_property": ["HSE06 single point with band energies (8 atoms, 30 k-points, bands at 3 k-points): 32 s on 16 vCPUs (Intel Xeon).", "r²SCAN+rVV10 single point with independent-particle optics (8 atoms, 60 k-points, 91 bands, k·p interpolation between the k-points): 52 s on 4 vCPUs (Intel Xeon).", "r²SCAN+rVV10 single point with independent-particle optics (8 atoms, 60 k-points, 1 k-point for the optics, 18 empty bands): 32 s on 4 vCPUs (AMD EPYC).", "Together these used 14 vCPU-minutes."]}}